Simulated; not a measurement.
{"formula": "NaAlSiO4", "space_group": "Pca2_1", "property": "point defect", "of": {"defect": "O vacancy", "site": ["O", "4a", 0.2444, 0.3517, 0.3979]}, "method": {"name": "HSE06 supercell at one k-point, with the atoms held where r²SCAN left them after a search in PBEsol, and corrected for its size", "program": "VASP 6.6.1, with our DFT code for the band gap and the permittivities, and pydefect 0.10.1 for the correction", "known_error": "Seven anion vacancies' levels were 0.5 eV from measured ones on average."}, "notes": ["Only the nearest neighbours are listed, so longer bonds may be left out.", "The remaining notes are on the crystal's structure and ground state.", "The gap in r²SCAN is typically 20 to 30% too narrow, by our tests."], "caution": "Some of these results are doubtful; see the notes after them.", "values": {"host_band_gap_eV": 6.52, "stable_charges": [2, 0], "further_charges_may_be_stable": true, "transition_levels": [{"charges": "+2/0", "above_valence_band_eV": 2.66, "below_conduction_band_eV": 3.86}]}, "structure": {"cell": {"a": 10.259, "b": 5.16, "c": 13.999}, "sites": [["Na", "4a", 0.0243, 0.0487, 0], ["Na", "4a", 0.2123, 0.5582, 0.2476], ["Al", "4a", 0.0274, 0.9404, 0.7491], ["Al", "4a", 0.2203, 0.5472, -0.003], ["Si", "4a", 0.0312, 0.4412, 0.6224], ["Si", "4a", 0.2225, 0.0468, 0.3741], ["O", "4a", 0.0024, 0.856, 0.1515], ["O", "4a", -0.0075, 0.6241, 0.7124], ["O", "4a", 0.0575, 0.4882, 0.0296], ["O", "4a", 0.0708, 0.9875, 0.3482], ["O", "4a", 0.1837, 0.483, 0.5975], ["O", "4a", 0.1908, 0.9628, 0.7825], ["O", "4a", 0.2632, 0.8754, 0.4667], ["O", "4a", 0.2444, 0.3517, 0.3979]], "relaxed_in": "r²SCAN", "starting_structure": "a measured one from the Crystallography Open Database"}, "ground_state": {"method": "r²SCAN", "program": "our DFT code", "energy_above_hull_meV_per_atom": 0, "magnetic_order": "none"}, "notes_on_the_results": {"notes": ["Charges from +2 to 0 were calculated, in a supercell of 112 atoms whose images lie 10.3 Å apart. There, at one mean-value k-point, away from Γ, VASP relaxed ten defect structures with PBEsol, and then, with r²SCAN, the best at each charge that the defect held. A relaxation stops, often at its first step in the second functional, once it is predicted to gain under 4 meV more in the first or 8 meV in the second, and that gain is counted. One that runs out of steps may have up to 50 meV left. The size correction (after Kumagai and Oba) uses a static permittivity of 4.6 to 5.6 by axis. Of three sites it is on the one that is lowest at a charge of +2, by 0.86 and 0.89 eV in PBEsol. Its other charges were started only there, and on another site its levels may differ. Of the eight sites that O has, only three were calculated.", "VASP then ran HSE06 on three of the defect's structures and on the perfect cell, with the atoms held. Those are the states that were stable in r²SCAN or might become so, and the hybrid hasn't tested any other charge. The valence-band top is the perfect cell's highest level, moved by r²SCAN's step from its k-point to the true top, and the gap of 6.5 eV is HSE06's by our DFT code.", "As the Fermi level rises through the gap, the defect's charge goes from +2 to 0. (+2/0) lies 2.66 eV above the valence-band top and 3.86 eV below the conduction-band bottom. It takes more than one electron at once (negative U), and there the charge +1 lies 0.42 eV higher. No negative state was found to be stable in the gap.", "Counting from the valence-band top, the study from r²SCAN's energies, in the same gap, has (+2/0) at 2.64 eV.", "At a charge of +2, one Al atom nearby moves 1.3 Å away from the site, and then has 4 O at 1.71 to 2.00 Å. At a charge of 0, its nearest Si (at first 1.62 Å away) moves about 0.25 Å inwards, and its nearest Al (at first 1.75 Å away) moves about 0.2 Å inwards.", "No run was made at a negative charge, since the search stops where PBEsol shows no level of the defect's own for more electrons, so such a state isn't ruled out.", "HSE06 often makes so wide a gap too narrow, by a few tenths of an eV or, in the widest, by over 2 eV, so levels may lie further from one edge or both than is given, and one just inside the true gap may be missed."]}, "run_times": {"this_property": ["Our DFT code, r²SCAN single point (56 atoms, 16 k-points): 35 s on 4 vCPUs (AMD EPYC).", "Our DFT code, HSE06 single point (56 atoms, 8 k-points): 2.1 min on 32 vCPUs (AMD EPYC).", "Our DFT code, r²SCAN single point with band energies (56 atoms, 32 k-points, bands at 4 k-points): 24 s on 16 vCPUs (AMD EPYC).", "Our DFT code, r²SCAN DFPT Γ-point phonons, permittivity and Born charges with their ground state (56 atoms, 16 k-points, further k-points of its own for the field's response): 3.6 min on 16 vCPUs (AMD EPYC).", "pydefect, finite-size charge corrections, 10 runs: 2 to 6 s each on 4 vCPUs, summing to 32 s.", "Its runs, timed or not, include those on the perfect crystal, and the semilocal search for the defect's structures."]}}